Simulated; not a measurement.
{"material": "amorphous Si₈₁Mg₁₁Al₈ oxide", "family": "silicate glasses and oxynitrides", "design": {"base": "Si", "second": "Mg", "second_percent": 11, "third": "Al", "third_percent": 8, "fourth": null, "fourth_percent": 0, "nitrogen": 0}, "nominal_atomic_percent": {"Al": 2.81, "Mg": 3.86, "O": 64.91, "Si": 28.42}, "method": "One cell of this glass, which learned potentials quenched from the melt and DFT then relaxed. One cell's values scatter about the glass's. Springs kept the hot anions from pairing. So fast a quench leaves more disorder than a real glass has, and the composition may really crystallise or unmix. VASP then calculated the cells in r²SCAN+rVV10 at one k-point, without spin. A cell counts as relaxed if no force is over 0.15 eV/Å. A learned potential proposes how the ions follow a strain or a field, and directions in which it slides are pinned. That can leave one cell's modulus a fifth too high. The moduli are Voigt's averages, an upper bound. Neighbours are counted within 1.32 times the cation's usual distance to its three nearest anions, and their means are over the cations. The mean bond length averages each kind of bond's median. The formation energy is from the elements' crystals and molecules, whose runs had their own cutoff and k-meshes, with no correction. The electrons' responses are plain r²SCAN's. The spectrum is of independent electrons on a finer mesh, with the empty bands raised by HSE06's shift. Tauc's line is fitted where α is 30,000 to 200,000 per cm, and no gap is given where it ends well below the cells' lowest transitions. The index is at 633 nm, from ε∞ in a finite field, with that spectrum's dispersion.", "check_against_measurements": {"summary": "Against measurements on dense films and bulk glasses of oxides and oxynitrides, this method's mean error, and its root-mean-square error in a change, were: density 1% low and 5% (45 cases); Young's modulus 18% low and 21% (29 cases); index 1% high and 3% (34 cases); dielectric constant κ 3% low and 37% (76 cases); Tauc gap 13% low and 23% (31 cases, and 1 with no value). Over amorphous materials of all sorts, they were 1% high and 2% for 50 bond lengths, and 1% high and 13% for 53 coordination numbers. No formation energy or thermal conductivity was compared.", "properties": {"density": {"bar": "met", "least_change_taken_as_resolved": "12%"}, "Young's modulus": {"bar": "missed, with an error in a change of 21% (23% among films), against a bar of 11% and 64% for predicting no change", "least_change_taken_as_resolved": "26%"}, "refractive index": {"bar": "missed, with an error in a change of 4.1% among films, against a bar of 3.5% and 19% for predicting no change", "least_change_taken_as_resolved": "7%"}, "dielectric constant κ": {"bar": "missed, with an error in a change of 37% (45% among films), against a bar of 15% and 90% for predicting no change", "least_change_taken_as_resolved": "57%"}, "Tauc gap": {"bar": "missed, with an error in a change of 23%, against a bar of 9% and 39% for predicting no change", "least_change_taken_as_resolved": "26%"}, "mean bond length": {"bar": "missed, with an error in a change of 2.7% among films, against a bar of 2% and 22% for predicting no change", "least_change_taken_as_resolved": "4%"}, "mean coordination number": {"bar": "missed, with an error in a change of 13% (15% among films), against a bar of 10% and 69% for predicting no change", "least_change_taken_as_resolved": "17%"}}}, "atoms_in_the_cell": {"Al": 4, "Mg": 3, "O": 65, "Si": 28}, "density_g_per_cm3": 2.272, "youngs_modulus_gpa": 72.954, "mean_coordination": 4.086, "mean_bond_length_angstrom": 1.68, "formation_energy_ev_per_atom": -2.968, "static_dielectric_constant": 4.299, "refractive_index": 1.479, "tauc_gap_ev": 6.983, "bulk_modulus_gpa": 42.853, "shear_modulus_gpa": 29.991, "electronic_dielectric_constant": 2.163, "hse06_gap_between_levels_at_gamma_ev": 5.9, "failures": [], "structure_from_the_learned_potential": {"cubic_cell_side_angstrom": 11.416, "positions_angstrom": {"Al": [[8.513, 2.643, 3.97], [4.438, 3.963, 9.562], [9.301, 5.558, 11.069], [1.212, 0.003, 3.963]], "Mg": [[3.493, 4.576, 5.428], [2.514, 7.466, 7.06], [9.091, 3.228, 1.274]], "O": [[9.34, 6.022, 5.066], [9.477, 3.908, 3.177], [5.273, 3.68, 5.754], [7.614, 6.509, 2.556], [3.506, 3.937, 2.372], [5.551, 2.639, 9.192], [2.117, 10.878, 2.536], [2.255, 10.93, 5.262], [7.733, 3.596, 5.139], [2.651, 5.561, 6.869], [2.888, 3.704, 8.772], [9.569, 2.099, 11.232], [3.914, 1.443, 6.026], [4.866, 5.629, 9.074], [11.004, 3.996, 5.173], [3.78, 8.284, 5.539], [8.514, 8.01, 6.803], [6.426, 1.555, 6.879], [0.93, 8.298, 7.581], [5.16, 2.106, 1.674], [6.677, 11.395, 1.952], [3.994, 10.47, 7.093], [4.316, 3.936, 11.285], [4.476, 7.959, 7.81], [1.804, 0.758, 7.564], [7.97, 4.746, 0.501], [7.176, 3.893, 7.691], [9.456, 5.757, 7.605], [3.48, 8.619, 2.959], [11.323, 10.681, 8.448], [7.923, 8.43, 4.379], [8.805, 10.447, 5.852], [0.456, 4.674, 8.103], [1.6, 5.605, 1.74], [8.2, 1.852, 8.922], [11.033, 5.983, 3.223], [11.091, 8.75, 9.959], [5.842, 4.653, 1.961], [4.485, 10.29, 1.216], [10.754, 0.811, 6.439], [1.799, 3.225, 6.383], [8.599, 7.196, 10.99], [6.283, 9.36, 6.239], [10.684, 6.159, 9.92], [10.908, 1.83, 8.828], [1.677, 7.124, 10.402], [6.21, 6.786, 0.408], [0.997, 1.78, 4.192], [6.542, 7.734, 9.416], [1.884, 4.263, 4.172], [2.146, 9.547, 9.515], [4.134, 7.928, 10.351], [10.497, 4.868, 0.827], [11.209, 7.289, 0.822], [5.578, 7.16, 4.079], [6.848, 9.377, 0.048], [2.353, 8.994, 0.665], [6.317, 8.898, 2.46], [7.661, 2.319, 2.461], [11.036, 10.749, 4.264], [9.613, 4.063, 9.56], [9.147, 1.173, 4.452], [5.875, 1.457, 4.184], [3.291, 6.159, 3.896], [7.05, 5.916, 6.235]], "Si": [[4.749, 9.117, 6.667], [1.96, 4.288, 7.645], [0.163, 0.711, 7.816], [5.404, 1.924, 5.675], [6.821, 2.408, 8.266], [5.028, 7.196, 9.196], [6.079, 10.019, 1.348], [2.519, 5.045, 2.909], [9.582, 2.323, 9.685], [2.642, 8.448, 10.601], [0.1, 7.395, 10.654], [0.675, 9.319, 8.769], [6.912, 5.658, 1.335], [7.885, 9.149, 5.832], [4.725, 3.631, 1.348], [8.6, 6.451, 6.429], [11.409, 5.909, 1.659], [6.818, 4.312, 6.191], [6.32, 1.43, 2.564], [2.931, 0.201, 6.506], [7.125, 7.838, 10.936], [4.042, 7.626, 4.044], [10.466, 5.124, 8.644], [10.171, 4.986, 4.167], [6.918, 7.735, 3.353], [0.959, 3.144, 4.971], [3.069, 9.796, 1.878], [9.961, 0.046, 5.215]]}}, "structure_relaxed_by_dft": {"cubic_cell_side_angstrom": 11.362, "positions_angstrom": {"Al": [[8.468, 2.652, 3.953], [4.409, 3.928, 9.529], [9.25, 5.496, 11.004], [1.204, 0.003, 3.935]], "Mg": [[3.467, 4.54, 5.395], [2.484, 7.422, 6.985], [9.073, 3.211, 1.285]], "O": [[9.276, 6.027, 5.046], [9.437, 3.909, 3.165], [5.243, 3.656, 5.735], [7.611, 6.47, 2.55], [3.478, 3.879, 2.395], [5.511, 2.6, 9.16], [2.123, 10.838, 2.524], [2.221, 10.878, 5.254], [7.697, 3.604, 5.12], [2.638, 5.523, 6.837], [2.863, 3.661, 8.749], [9.535, 2.067, 11.207], [3.896, 1.43, 5.986], [4.853, 5.574, 9.018], [10.929, 3.983, 5.179], [3.754, 8.261, 5.496], [8.472, 7.993, 6.807], [6.406, 1.529, 6.85], [0.884, 8.233, 7.5], [5.138, 2.079, 1.656], [6.683, 11.337, 1.936], [3.967, 10.419, 7.085], [4.291, 3.935, 11.248], [4.449, 7.896, 7.753], [1.809, 0.771, 7.564], [7.918, 4.697, 0.498], [7.141, 3.864, 7.671], [9.391, 5.719, 7.578], [3.479, 8.564, 2.905], [11.245, 10.628, 8.363], [7.909, 8.411, 4.373], [8.774, 10.428, 5.863], [0.442, 4.626, 8.058], [1.599, 5.581, 1.711], [8.165, 1.814, 8.895], [10.994, 5.975, 3.222], [11.019, 8.712, 9.891], [5.799, 4.64, 1.987], [4.484, 10.25, 1.193], [10.722, 0.865, 6.396], [1.79, 3.188, 6.348], [8.573, 7.139, 10.935], [6.25, 9.338, 6.204], [10.638, 6.12, 9.872], [10.866, 1.834, 8.802], [1.663, 7.086, 10.336], [6.18, 6.758, 0.408], [0.98, 1.776, 4.144], [6.524, 7.68, 9.348], [1.839, 4.261, 4.155], [2.126, 9.49, 9.412], [4.122, 7.888, 10.289], [10.45, 4.843, 0.829], [11.151, 7.278, 0.826], [5.572, 7.132, 4.071], [6.84, 9.34, 0.018], [2.335, 8.981, 0.628], [6.312, 8.851, 2.436], [7.63, 2.33, 2.441], [10.98, 10.692, 4.249], [9.55, 4.04, 9.537], [9.095, 1.181, 4.425], [5.861, 1.436, 4.161], [3.282, 6.127, 3.872], [6.988, 5.909, 6.232]], "Si": [[4.722, 9.074, 6.636], [1.951, 4.249, 7.614], [0.168, 0.727, 7.781], [5.387, 1.906, 5.648], [6.788, 2.375, 8.243], [5.009, 7.142, 9.138], [6.076, 9.97, 1.322], [2.502, 5.017, 2.892], [9.537, 2.298, 9.661], [2.629, 8.412, 10.521], [0.087, 7.365, 10.601], [0.646, 9.263, 8.685], [6.879, 5.625, 1.339], [7.856, 9.13, 5.826], [4.696, 3.608, 1.36], [8.541, 6.437, 6.418], [11.356, 5.897, 1.654], [6.775, 4.302, 6.178], [6.307, 1.419, 2.544], [2.914, 0.202, 6.492], [7.106, 7.796, 10.868], [4.034, 7.592, 4.01], [10.41, 5.089, 8.605], [10.117, 4.987, 4.165], [6.916, 7.701, 3.344], [0.933, 3.126, 4.948], [3.064, 9.758, 1.846], [9.918, 0.065, 5.196]]}}, "run_times": ["melt and quench on the learned potential PET-MAD-S 1.6 (with VASP's single points, to correct its pressure), 6 runs (97 to 102 atoms): 3,183 to 8,749 s each on 4 vCPUs (AMD EPYC, Intel Xeon).", "r²SCAN+rVV10 relaxation in VASP, 6 runs (97 to 102 atoms): 247 to 607 s each on 16 vCPUs (AMD EPYC).", "r²SCAN response to a field in VASP, 4 runs (100 to 102 atoms): 1,159 to 1,543 s each on 16 vCPUs (AMD EPYC, Intel Xeon).", "r²SCAN+rVV10 force constants in VASP, 4 runs (100 to 102 atoms): 600 to 972 s each on 16 vCPUs (AMD EPYC).", "r²SCAN+rVV10 elastic constants in VASP, 5 runs (100 to 102 atoms): 826 to 1,832 s each on 16 vCPUs (AMD EPYC).", "HSE06 levels in VASP, 4 runs (100 to 102 atoms): 111 to 178 s each on 16 vCPUs (AMD EPYC, Intel Xeon).", "r²SCAN optical spectrum in VASP, 4 runs (100 to 102 atoms): 445 to 899 s each on 16 vCPUs (AMD EPYC).", "r²SCAN response to a field in VASP (again, by damped steps, as the Born charges had missed their sum rule), 2 runs (100 to 102 atoms): 2,313 to 2,360 s each on 16 vCPUs (AMD EPYC).", "r²SCAN+rVV10 elastic constants in VASP, with no result: 746 s on 16 vCPUs (Intel Xeon)."]}